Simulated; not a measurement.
{"formula": "Ce2N2Te", "space_group": "I4/mmm", "property": "refractive index and optical absorption", "method": {"name": "r²SCAN with spin–orbit coupling, by independent particles, with the shift that would give HSE06's gap without the coupling, and without excitons, local fields or phonons", "program": "dft", "known_error": "In our tests it missed 15 measured gaps of compounds of Tl, Pb or Bi by 0.4 eV on average, mostly too low, and eight refractive indices were 4% too high."}, "notes": ["Each transition is smeared by 0.1 eV, which limits how well an onset is placed.", "The remaining notes are on the crystal's structure and ground state.", "With spin–orbit coupling a gap in r²SCAN is usually too narrow, so it needn't be nearer the real one than the gap without."], "caution": "Some of these results are doubtful; see the notes after them.", "structure": {"cell": {"a": 3.998, "c": 12.795}, "sites": [["Ce", "4e", 0, 0, 0.3361], ["N", "4d", 0, 0.5, 0.25], ["Te", "2a", 0, 0, 0]], "relaxed_in": "r²SCAN", "starting_structure": "a calculated one, made by putting other elements into a structure from the Materials Project or the Crystallography Open Database and relaxing it with the learned potential PET-OMat"}, "values": {"refractive_index_at_long_wavelengths": 3.49, "electronic_permittivity": 12.2, "refractive_index_at_589_nm": 4.07, "refractive_index_at_589_nm_by_polarisation": {"across c": 4.06, "along c": 4.09}, "birefringence_at_long_wavelengths": 0.291, "birefringence_at_589_nm": 0.03, "abbe_number": null, "onset_of_direct_absorption_at_1_per_μm_eV": 1.3, "onset_above_band_gap_eV": 0.07, "onset_of_direct_absorption_at_10_per_μm_eV": 1.61, "direct_absorption_at_589_nm_per_μm": 25, "efficiency_of_an_ideal_solar_cell_0.5_μm_thick_by_direct_absorption_percent": 30.9}, "ground_state": {"method": "r²SCAN", "program": "dft", "energy_above_hull_meV_per_atom": 0, "magnetic_order": "none"}, "notes_on_the_results": {"notes": ["Every transition is moved up by 0.67 eV, which without the coupling would make the least direct gap 1.47 eV, as in HSE06. The coupling narrows r²SCAN's least direct gap by 0.21 eV, to 0.58 eV, which the shift makes 1.26 eV. It narrows r²SCAN's band gap by 0.21 eV, and the same change turns the 1.44 eV in HSE06 into 1.23 eV.", "Some polarisation reaches 1 per μm at 1.28 eV, and at 1.40 eV all of them do, a spread of 0.12 eV. By axis, it is first reached at 1.28 eV across c and 1.40 eV along c.", "Up to 8 eV, the mean ε₂, smoothed by 0.1 eV, has peaks of 16 at 2.7 eV and 8.0 at 6.8 eV.", "Light of 589 nm lies above the direct gap, so the index there is the real part of a complex one, which we haven't tested and which can change fast with the wavelength. The mean index doesn't rise from 656 nm to 486, where it is 4.15 and 4.02, so it has no Abbe number.", "Sunlight (AM1.5G) offers 38.7 mA/cm² above the band gap of 1.23 eV, of which a film 500 nm thick on a mirror, with no reflection at its front, absorbs 36.1. With only the radiative loss of a perfect absorber with that gap, a film's efficiency would be 30.9%. That is as uncertain as the absorption near the edge.", "Without the coupling, by the same functional and shift, absorption would reach 1 per μm at 1.49 eV, which is 0.05 eV above its band gap of 1.44 eV; the spread between polarisations would be 0.22 eV; at 589 nm the absorption would be 25 per μm and the index 4.09; a film's efficiency would be 30.6%.", "The shift exceeds the unshifted direct gap with the coupling, so the strength of the absorption near the edge is uncertain. r²SCAN misplaces the f levels of Ce, so the transitions from or to them are unreliable.", "The remaining notes are on the crystal's structure and ground state.", "Without spin–orbit coupling, a narrow gap in r²SCAN of a compound of Sb, Te, Hg or Tl can be too wide as well as too narrow."]}, "run_times": {"this_property": ["r²SCAN single point (5 atoms, 100 k-points): 5 s on 4 vCPUs (Intel Xeon).", "HSE06 single point with band energies (5 atoms, 147 k-points, bands at 6 k-points): 54 s on 16 vCPUs (AMD EPYC).", "r²SCAN+SOC single point with band energies (5 atoms, 147 k-points, with a search for the band edges over many further k-points): 9 s on 16 vCPUs (AMD EPYC).", "r²SCAN+SOC single point with independent-particle optics (5 atoms, 243 k-points, 30,375-point k-mesh for the optics, 90 empty bands): 14 min on 32 vCPUs (AMD EPYC).", "r²SCAN single point with independent-particle optics (5 atoms, 243 k-points, 30,375-point k-mesh for the optics, 70 bands): 40 s on 16 vCPUs (AMD EPYC).", "r²SCAN single point with independent-particle optics (5 atoms, 400 k-points, 200-point k-mesh for the optics, 70 bands, k·p interpolation between the k-points): 37 s on 4 vCPUs (Intel Xeon).", "Together these used 7.8 vCPU-hours."]}}